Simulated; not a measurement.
{"formula": "KGaPaBr6", "space_group": "P-31c", "property": "magnetic ground state among collinear orders", "method": {"name": "r²SCAN+rVV10", "program": "dft", "known_error": "On compounds of Ce, Yb and the actinides in our tests, it told rightly whether a magnet has a net moment or is an antiferromagnet in 29 of 41, and gave moments to 30 of 43 that have no magnetic order. Its competing phases and elements may have used any of our builds. Put on one zero, their energies agreed within 0.13 meV per atom in nine of ten, but about one magnetic run in fifty ended in another state."}, "notes": ["The moments are spins alone, and a site's is that within a sphere whose radius is about 0.4 of its atom's shortest bond.", "The values with spin–orbit coupling rest on a further run, with no atom moved and the spins started along c. All the others leave it out.", "Few compounds of Pa have been made, so a missing competing phase is likelier than usual.", "A partly filled 5f shell has several states in r²SCAN, and a calculation can end in one that is up to 0.1 eV per atom above the lowest, with another gap and another ranking of the magnetic orders.", "The moments on protactinium are the spins alone, without the orbital moment, which opposes the spin and is usually as large or larger. The real moments on protactinium, and their order, may be quite different, or they may vanish.", "r²SCAN puts the filled 5f levels of protactinium too high and the empty ones too low, so the real gap may be much wider than r²SCAN's, as it was by 1.5 to 2 eV in our tests of three dioxides.", "With spin–orbit coupling a gap in r²SCAN+rVV10 is usually too narrow, so it needn't be nearer the real one than the gap without."], "caution": "Some of these results are doubtful; see the notes after them.", "structure": {"cell": {"a": 7.689, "c": 13.044}, "sites": [["K", "2b", 0, 0, 0], ["Ga", "2c", "1/3", "2/3", 0.25], ["Pa", "2d", "2/3", "1/3", 0.25], ["Br", "12i", 0.0257, 0.3743, 0.6278]], "relaxed_in": "r²SCAN+rVV10", "starting_structure": "a calculated one from the Alexandria database"}, "values": {"magnetic_order": "ferromagnetic", "kind_of_order_is_decided_in_this_method": false, "net_moment_μB_per_formula_unit": 1.0, "magnetisation_T": 0.035, "site_moments_μB": {"Pa": 0.97}, "with_spin_orbit": {"sizes_of_spin_moments_μB": {"Pa": 0.9}, "net_spin_moment_μB_per_formula_unit": 0.93}, "without_it_on_the_same_k_points": {"sizes_of_spin_moments_μB": {"Pa": 0.97}, "net_spin_moment_μB_per_formula_unit": 1.0}}, "ground_state": {"method": "r²SCAN+rVV10", "program": "dft", "energy_above_hull_meV_per_atom": 53}, "notes_on_the_results": {"notes": ["The magnetic order is undecided, since the lowest states are too close to rank with confidence. One of them has opposed spins and no net moment, and the values are for another. The spins lie 7.7 Å or more apart and hardly couple, so they would be paramagnetic at all but the lowest temperatures.", "This is the lowest state found from seven collinear starts. With the full k-points, and relaxed only where that promised a gain, the best other state, in which the share of Pa–Pa pairs that are opposed is none at 7.69 Å and all at 7.89 Å, lies within 0.1 meV per Pa of it."]}}